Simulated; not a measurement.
{"material": "monolayer ZrS₂ on Y(10-10)", "family": "contacts to monolayer semiconductors", "design": {"channel": "ZrS2", "contact": "Y", "face": "(10-10)"}, "system": "monolayer ZrS₂ on Y(10-10)", "channel": "ZrS₂", "contact": "Y", "contact_structure": "hcp", "contact_face": "(10-10)", "method": "One unstrained sheet on a slab of the contact, relaxed in r²SCAN+rVV10 by our DFT code, with 0.1 eV of Gaussian smearing, from a structure that the learned potential PET-MAD had chosen and relaxed. The free sheet's HSE06 band edges, with spin–orbit shifts from r²SCAN in VASP, are placed by the electrostatic potential at the sheet's innermost atoms. The values are the cells' weighted mean.", "check_against_measurements": {"summary": "Against published spectra of 18 monolayers on clean conductors (such as those of Bruix et al.), hole barriers were 0.20 eV off (root mean square, and 0.64 at worst), and the change from one channel to another 0.13 eV off, while three monolayer transistors' electron barriers (Xing et al. and Liu et al.) were 0.16 to 0.63 eV under the calculated ones. The change from one contact to another is much less sure: in those spectra it was 0.23 eV off, no better than predicting no change (0.20), and in devices, mostly of thicker flakes that were calculated as one sheet, it was 0.34 eV off against 0.42, a gain that rests on one laboratory's series, with only 5 of 14 large calculated changes measured at half their size or more. One more measured contact gave no result, as its relaxation didn't settle. A later comparison, with one spectrum each of MoSSe, WSSe, PtTe₂, phosphorene, arsenene and PbI₂ (such as that of Sakano et al.), was worse: their hole barriers were 0.38 eV off (0.73 for phosphorene), and a change of channel 0.41 eV, against 0.73 for predicting none. Beyond those, only the dichalcogenides of Mo and W, PtSe₂, InSe and GaSe were compared. The other properties, the metallic compounds and most of the other contacts weren't.", "properties": {"electron barrier": {"bar": "missed, with an error of 0.23 eV in a change of contact in spectra, against 0.20 for predicting no change, though it met the bar in devices and, over all the spectra, for a change of channel", "least_change_taken_as_resolved": "0.45 eV"}, "hole barrier": {"bar": "missed, with an error of 0.23 eV in a change of contact in spectra, against 0.20 for predicting no change, though it met the bar in devices and, over all the spectra, for a change of channel", "least_change_taken_as_resolved": "0.45 eV"}}, "failed": {"a barrier's change between two contacts, against spectra": "an error in a change of 0.23 eV, against a bar of 0.40 and 0.20 for predicting no change, though it beat that against devices"}}, "limits": "This is an ideal, clean and static contact to an undoped sheet, unlike a metal that is evaporated straight onto one. The free sheet's edges are moved rigidly, which leaves out the contact's screening of the gap and the mixing of their states. Barriers read from transistors can be far lower. Only pure Fe, Co and Ni have spin, and no charge density wave is looked for, though a contact's free top layer can relax into one. The sheet can shift one thin slab's work function by up to about 0.3 eV.", "caution": "Some of these results are doubtful; see the notes after them.", "definitions": "The electron barrier is the sheet's conduction edge less the Fermi level, and the hole barrier the Fermi level less its valence edge. The spacing is between the two facing planes of atoms. The work of separation parts the two without letting either relax.", "free_sheet": {"structure": "1T", "lattice_A": [3.678, 3.678], "ionisation_energy_eV": 7.059, "electron_affinity_eV": 5.073}, "values": {"electron_barrier_eV": 0.493, "hole_barrier_eV": 1.493, "work_function_of_slab_underside_eV": 3.495, "vacuum_level_change_on_adding_sheet_eV": 1.819, "rigid_work_of_separation_J_per_m2": 2.991, "spacing_between_outer_planes_A": 1.616}, "cells": [{"contact_thickness": "6 planes", "contact_strains": [0.0403, -0.0252], "area_A2": 105.44, "weight": 0.5, "values": {"electron_barrier_eV": 0.501, "hole_barrier_eV": 1.486, "work_function_of_slab_underside_eV": 3.522, "vacuum_level_change_on_adding_sheet_eV": 1.801, "rigid_work_of_separation_J_per_m2": 2.976, "spacing_between_outer_planes_A": 1.616}, "largest_force_eV_per_A": 0.012, "structure_from_learned_potential": {"cell_A": [[3.678, 0.0, 0.0], [-1.839, 28.668, 0.0], [0.0, 0.0, 25.662]], "symbols": ["Zr", "S", "S", "Zr", "S", "S", "Zr", "S", "S", "Zr", "S", "S", "Zr", "S", "S", "Zr", "S", "S", "Zr", "S", "S", "Zr", "S", "S", "Zr", "S", "S", "Y", "Y", "Y", "Y", "Y", "Y", "Y", "Y", "Y", "Y", "Y", "Y", "Y", "Y", "Y", "Y", "Y", "Y", "Y", "Y", "Y", "Y", "Y", "Y", "Y", "Y", "Y", "Y", "Y", "Y"], "positions_A": [[1.246, 26.222, 16.994], [1.323, 28.337, 18.342], [3.195, 27.146, 15.355], [3.175, 29.332, 16.847], [3.145, 31.381, 18.425], [5.024, 30.53, 15.354], [1.298, 32.486, 17.06], [1.242, 34.617, 18.438], [3.148, 33.464, 15.458], [3.071, 35.632, 16.96], [2.99, 37.703, 18.479], [4.912, 36.709, 15.406], [1.136, 38.782, 17.071], [1.054, 41.026, 18.252], [2.963, 39.628, 15.46], [2.885, 41.926, 16.711], [2.807, 44.015, 18.293], [4.7, 43.189, 15.16], [0.957, 45.316, 17.148], [0.926, 47.328, 18.639], [2.775, 46.443, 15.61], [2.756, 48.481, 17.255], [2.771, 50.606, 18.662], [4.596, 49.455, 15.596], [0.922, 51.604, 17.213], [1.208, 53.837, 18.437], [2.708, 52.621, 15.529], [-1.138, 22.804, 13.81], [-0.919, 17.004, 13.795], [-0.731, 11.935, 13.883], [-0.518, 5.878, 13.876], [-0.348, -0.247, 13.852], [0.892, 19.896, 13.511], [1.009, 14.43, 12.945], [1.252, 8.879, 13.458], [1.373, 2.798, 13.42], [0.304, 25.576, 13.136], [0.368, 22.934, 10.893], [0.736, 17.201, 10.893], [1.103, 11.467, 10.893], [1.471, 5.734, 10.893], [1.839, 0.0, 10.893], [2.391, 20.068, 10.015], [2.759, 14.334, 10.015], [3.126, 8.6, 10.015], [3.494, 2.867, 10.015], [2.023, 25.801, 10.015], [2.207, 22.934, 7.943], [2.575, 17.201, 7.943], [2.942, 11.467, 7.943], [3.31, 5.734, 7.943], [3.678, 0.0, 7.943], [0.552, 20.068, 7.0], [0.92, 14.334, 7.0], [1.287, 8.6, 7.0], [1.655, 2.867, 7.0], [0.184, 25.801, 7.0]]}, "structure_after_dft": {"cell_A": [[3.678, 0.0, 0.0], [-1.839, 28.668, 0.0], [0.0, 0.0, 25.662]], "symbols": ["Zr", "S", "S", "Zr", "S", "S", "Zr", "S", "S", "Zr", "S", "S", "Zr", "S", "S", "Zr", "S", "S", "Zr", "S", "S", "Zr", "S", "S", "Zr", "S", "S", "Y", "Y", "Y", "Y", "Y", "Y", "Y", "Y", "Y", "Y", "Y", "Y", "Y", "Y", "Y", "Y", "Y", "Y", "Y", "Y", "Y", "Y", "Y", "Y", "Y", "Y", "Y", "Y", "Y", "Y"], "positions_A": [[1.262, 26.189, 16.926], [1.305, 28.283, 18.332], [3.205, 27.154, 15.361], [3.15, 29.309, 16.859], [3.112, 31.38, 18.398], [4.997, 30.465, 15.36], [1.262, 32.464, 17.006], [1.206, 34.584, 18.402], [3.103, 33.477, 15.456], [3.037, 35.62, 16.943], [2.951, 37.69, 18.452], [4.866, 36.701, 15.404], [1.097, 38.872, 17.118], [1.01, 41.064, 18.271], [2.924, 39.601, 15.501], [2.839, 41.955, 16.673], [2.76, 43.996, 18.356], [4.658, 43.218, 15.163], [0.914, 45.118, 17.092], [0.851, 47.222, 18.574], [2.721, 46.426, 15.602], [2.662, 48.428, 17.271], [2.716, 50.552, 18.649], [4.51, 49.415, 15.603], [0.852, 51.594, 17.233], [1.215, 53.81, 18.405], [2.618, 52.578, 15.535], [-1.249, 22.743, 13.796], [-0.972, 17.048, 13.743], [-0.772, 11.958, 13.921], [-0.567, 5.85, 13.835], [-0.367, -0.314, 13.838], [0.786, 19.885, 13.521], [0.977, 14.432, 12.978], [1.182, 8.866, 13.487], [1.326, 2.79, 13.54], [0.204, 25.529, 13.173], [0.368, 22.934, 10.895], [0.736, 17.201, 10.895], [1.103, 11.467, 10.895], [1.471, 5.734, 10.895], [1.839, 0.0, 10.895], [2.391, 20.068, 10.034], [2.759, 14.334, 10.034], [3.126, 8.6, 10.034], [3.494, 2.867, 10.034], [2.023, 25.801, 10.034], [2.207, 22.934, 7.956], [2.575, 17.201, 7.956], [2.942, 11.467, 7.956], [3.31, 5.734, 7.956], [3.678, 0.0, 7.956], [0.552, 20.068, 6.986], [0.92, 14.334, 6.986], [1.287, 8.6, 6.986], [1.655, 2.867, 6.986], [0.184, 25.801, 6.986]]}}, {"contact_thickness": "8 planes", "contact_strains": [0.0403, -0.0252], "area_A2": 105.44, "weight": 0.5, "values": {"electron_barrier_eV": 0.486, "hole_barrier_eV": 1.501, "work_function_of_slab_underside_eV": 3.468, "vacuum_level_change_on_adding_sheet_eV": 1.837, "rigid_work_of_separation_J_per_m2": 3.007, "spacing_between_outer_planes_A": 1.617}, "largest_force_eV_per_A": 0.033, "structure_from_learned_potential": {"cell_A": [[3.678, 0.0, 0.0], [-1.839, 28.668, 0.0], [0.0, 0.0, 28.891]], "symbols": ["Zr", "S", "S", "Zr", "S", "S", "Zr", "S", "S", "Zr", "S", "S", "Zr", "S", "S", "Zr", "S", "S", "Zr", "S", "S", "Zr", "S", "S", "Zr", "S", "S", "Y", "Y", "Y", "Y", "Y", "Y", "Y", "Y", "Y", "Y", "Y", "Y", "Y", "Y", "Y", "Y", "Y", "Y", "Y", "Y", "Y", "Y", "Y", "Y", "Y", "Y", "Y", "Y", "Y", "Y", "Y", "Y", "Y", "Y", "Y", "Y", "Y", "Y", "Y", "Y"], "positions_A": [[1.219, 26.21, 20.242], [1.3, 28.329, 21.585], [3.175, 27.139, 18.598], [3.153, 29.325, 20.091], [3.118, 31.367, 21.68], [5.004, 30.532, 18.599], [1.271, 32.477, 20.318], [1.207, 34.614, 21.682], [3.12, 33.446, 18.711], [3.036, 35.62, 20.198], [2.955, 37.682, 21.735], [4.87, 36.713, 18.641], [1.101, 38.774, 20.341], [1.019, 41.022, 21.5], [2.93, 39.593, 18.715], [2.851, 41.911, 19.948], [2.768, 44.002, 21.528], [4.666, 43.166, 18.393], [0.918, 45.298, 20.377], [0.882, 47.316, 21.862], [2.736, 46.428, 18.842], [2.71, 48.473, 20.479], [2.732, 50.591, 21.891], [4.547, 49.443, 18.817], [0.883, 51.592, 20.443], [1.179, 53.822, 21.678], [2.669, 52.62, 18.766], [-1.176, 22.807, 17.049], [-0.956, 16.99, 17.031], [-0.762, 11.9, 17.135], [-0.544, 5.865, 17.132], [-0.362, -0.246, 17.1], [0.819, 19.892, 16.689], [0.978, 14.405, 16.172], [1.195, 8.834, 16.617], [1.361, 2.792, 16.632], [0.274, 25.586, 16.35], [0.368, 22.934, 14.167], [0.736, 17.201, 14.167], [1.103, 11.467, 14.167], [1.471, 5.734, 14.167], [1.839, 0.0, 14.167], [2.391, 20.068, 13.248], [2.759, 14.334, 13.248], [3.126, 8.6, 13.248], [3.494, 2.867, 13.248], [2.023, 25.801, 13.248], [2.207, 22.934, 11.05], [2.575, 17.201, 11.05], [2.942, 11.467, 11.05], [3.31, 5.734, 11.05], [3.678, 0.0, 11.05], [0.552, 20.068, 10.026], [0.92, 14.334, 10.026], [1.287, 8.6, 10.026], [1.655, 2.867, 10.026], [0.184, 25.801, 10.026], [0.368, 22.934, 8.03], [0.736, 17.201, 8.03], [1.103, 11.467, 8.03], [1.471, 5.734, 8.03], [1.839, 0.0, 8.03], [2.391, 20.068, 7.0], [2.759, 14.334, 7.0], [3.126, 8.6, 7.0], [3.494, 2.867, 7.0], [2.023, 25.801, 7.0]]}, "structure_after_dft": {"cell_A": [[3.678, 0.0, 0.0], [-1.839, 28.668, 0.0], [0.0, 0.0, 28.891]], "symbols": ["Zr", "S", "S", "Zr", "S", "S", "Zr", "S", "S", "Zr", "S", "S", "Zr", "S", "S", "Zr", "S", "S", "Zr", "S", "S", "Zr", "S", "S", "Zr", "S", "S", "Y", "Y", "Y", "Y", "Y", "Y", "Y", "Y", "Y", "Y", "Y", "Y", "Y", "Y", "Y", "Y", "Y", "Y", "Y", "Y", "Y", "Y", "Y", "Y", "Y", "Y", "Y", "Y", "Y", "Y", "Y", "Y", "Y", "Y", "Y", "Y", "Y", "Y", "Y", "Y"], "positions_A": [[1.302, 26.193, 20.141], [1.348, 28.288, 21.554], [3.243, 27.162, 18.582], [3.196, 29.306, 20.081], [3.148, 31.383, 21.618], [5.048, 30.47, 18.577], [1.296, 32.46, 20.226], [1.234, 34.585, 21.616], [3.138, 33.472, 18.67], [3.063, 35.619, 20.16], [2.966, 37.681, 21.68], [4.89, 36.708, 18.623], [1.111, 38.873, 20.353], [1.012, 41.061, 21.51], [2.934, 39.592, 18.736], [2.842, 41.949, 19.913], [2.756, 44.002, 21.588], [4.657, 43.213, 18.397], [0.91, 45.107, 20.309], [0.848, 47.224, 21.787], [2.714, 46.428, 18.819], [2.658, 48.428, 20.493], [2.726, 50.555, 21.861], [4.508, 49.419, 18.822], [0.857, 51.606, 20.448], [1.25, 53.816, 21.622], [2.631, 52.581, 18.749], [-1.254, 22.736, 17.002], [-0.982, 17.03, 16.964], [-0.767, 11.95, 17.162], [-0.531, 5.858, 17.053], [-0.325, -0.307, 17.056], [0.767, 19.874, 16.713], [0.97, 14.418, 16.204], [1.208, 8.861, 16.688], [1.39, 2.792, 16.726], [0.201, 25.534, 16.396], [0.368, 22.934, 14.132], [0.736, 17.201, 14.132], [1.103, 11.467, 14.132], [1.471, 5.734, 14.132], [1.839, 0.0, 14.132], [2.391, 20.068, 13.34], [2.759, 14.334, 13.34], [3.126, 8.6, 13.34], [3.494, 2.867, 13.34], [2.023, 25.801, 13.34], [2.207, 22.934, 11.082], [2.575, 17.201, 11.082], [2.942, 11.467, 11.082], [3.31, 5.734, 11.082], [3.678, 0.0, 11.082], [0.552, 20.068, 10.032], [0.92, 14.334, 10.032], [1.287, 8.6, 10.032], [1.655, 2.867, 10.032], [0.184, 25.801, 10.032], [0.368, 22.934, 8.07], [0.736, 17.201, 8.07], [1.103, 11.467, 8.07], [1.471, 5.734, 8.07], [1.839, 0.0, 8.07], [2.391, 20.068, 7.001], [2.759, 14.334, 7.001], [3.126, 8.6, 7.001], [3.494, 2.867, 7.001], [2.023, 25.801, 7.001]]}}], "notes_on_the_results": {"notes": ["in the first cell, the contact's top atoms have rearranged, by up to 0.51 Å over the learned potential's relaxation and DFT's, while the slab's underside was held flat, so the barriers and the step in the vacuum level include any change that this makes in the contact", "in the second cell, the contact's top atoms have rearranged, by up to 0.51 Å over the learned potential's relaxation and DFT's, while the slab's underside was held flat, so the barriers and the step in the vacuum level include any change that this makes in the contact", "the sheet is bound by over 2 J/m², so mixed states probably fill its gap, and the barriers only say where the free sheet's edges would lie"]}, "run_times": ["starting structure from the learned potential PET-MAD, 2 runs (57 to 67 atoms): 55 to 59 s each on 16 vCPUs (AMD EPYC).", "r²SCAN+rVV10 relaxation in our DFT code, 2 runs (57 to 67 atoms): 849 to 1,083 s each on 16 vCPUs (AMD EPYC).", "r²SCAN+rVV10 single point in our DFT code, 2 runs (57 to 67 atoms): 343 to 535 s each on 16 vCPUs (AMD EPYC, Intel Xeon).", "r²SCAN+rVV10 single points on the whole and its two parts in our DFT code, 2 runs (57 to 67 atoms): 360 to 671 s each on 16 vCPUs (AMD EPYC, Intel Xeon)."]}